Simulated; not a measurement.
{"formula": "BaMoF7", "space_group": "P2_1/c", "property": "effective masses", "method": {"name": "r²SCAN+U without spin–orbit coupling or phonons, as the bare bands' conductivity masses, averaged over each edge's carriers at 300 K", "program": "The DFT code and BoltzTraP2 26.3.1"}, "notes": ["A carrier's mass is the harmonic mean over directions.", "The distance to the next band is the least at one k-point, among the states within 0.1 eV of the edge.", "A density-of-states mass is that of one band with both spins which would hold as many carriers.", "The moments are held in their order, which a real crystal may have lost at 300 K. Another order, even of nearly the same energy, can halve or double a heavy mass.", "Values are capped at 50 mₑ. A heavier mass is only rough, and the interpolation's noise can make it far too light.", "These masses can depend strongly on the U, and with the same U two codes differed by a quarter in one of our tests. Real carriers in such a crystal may hop as small polarons, which are left out.", "Coordinates of k are in the reciprocal axes of the conventional cell.", "The remaining notes are on the crystal's structure and ground state.", "The gap in r²SCAN+U may be too narrow, but a U on Mo or W can also open a gap in a crystal that is really a metal.", "r²SCAN+U can choose the wrong magnetic order, or give one to a crystal that really has none.", "A U can give moments to a compound with one d electron that really has none, as it does the metal SrVO₃, and VO₂, whose ions really pair."], "caution": "Some of these results are doubtful; see the notes after them.", "values": {"electron_mass_mₑ": "over 50", "electron_masses_by_direction_mₑ": {"at 18° from a": "over 50", "at 18° from the normal to the ab plane": "over 50", "along b": "over 50"}, "electron_density_of_states_mass_mₑ": 26, "effective_density_of_conduction_states_at_300_K_per_cm3": 3.4e+21, "conduction_bottom_at": "zone-boundary point k = (0.5, 0, 0)", "distance_to_the_next_conduction_band_of_its_spin_eV": 0.0, "distance_to_the_conduction_bottom_of_the_other_spin_eV": 0.55, "hole_mass_mₑ": 45, "hole_masses_by_direction_mₑ": {"along [101]": 24, "at 26° from a": "over 50", "along b": "over 50"}, "hole_density_of_states_mass_mₑ": 14, "effective_density_of_valence_states_at_300_K_per_cm3": 1.3e+21, "valence_top_at": "zone-boundary point k = (0.5, 0, 0)", "distance_to_the_next_valence_band_of_its_spin_eV": 0.0, "distance_to_the_valence_top_of_the_other_spin_eV": 0.56}, "structure": {"cell": {"a": 5.437, "b": 9.92, "c": 10.207, "beta": 92.18}, "sites": [["Ba", "4e", 0.1938, 0.1719, 0.0075], ["Mo", "4e", 0.3323, 0.6038, 0.1848], ["F", "4e", 0.0525, 0.6943, 0.2411], ["F", "4e", 0.1134, 0.54, 0.6187], ["F", "4e", 0.179, 0.0552, 0.6254], ["F", "4e", 0.2702, 0.6971, 0.022], ["F", "4e", 0.3805, 0.0332, 0.3776], ["F", "4e", 0.3853, 0.5426, 0.3621], ["F", "4e", 0.4668, 0.2454, 0.7622]], "relaxed_in": "r²SCAN+U (U = 2.7 eV on Mo)", "starting_structure": "a calculated one from the Materials Project"}, "ground_state": {"method": "r²SCAN+U", "program": "dft", "energy_above_hull_meV_per_atom": 81, "magnetic_order": "ferromagnetic", "kind_of_order_is_decided_in_this_method": false}, "notes_on_the_results": {"notes": ["Electrons, whose edge lies at the zone-boundary point k = (0.5, 0, 0): 100 mₑ at 18° from a, 200 at 18° from the normal to the ab plane and 210 along b, with a harmonic mean of 150. Their density-of-states mass, that of one band with both spins which would hold as many carriers as all their valleys do, is 26.1 mₑ. At the edge's own wavevector, the next band of its spin lies 0.02 eV higher. Among the states within 0.1 eV of the edge, that vertical distance falls to zero. The other spin's edge lies about 0.55 eV higher.", "Holes, whose edge lies at the zone-boundary point k = (0.5, 0, 0): 23.7 mₑ along [101], 71 at 26° from a and 97 along b, with a harmonic mean of 45.1. Their density-of-states mass, that of one band with both spins which would hold as many carriers as all their valleys do, is 14.0 mₑ. At the edge's own wavevector, the next band of its spin lies 0.06 eV lower. Among the states within 0.1 eV of the edge, that vertical distance falls to zero. The other spin's edge lies about 0.56 eV lower.", "The interpolation failed our checks on a uniform k-mesh of 90 points, so these masses are from one of 270, with any finer points near the band edges.", "A check of the slopes at some points suggests that the interpolation makes the electrons about 8% too heavy.", "The remaining notes are on the crystal's structure and ground state.", "The crystal lies 81 meV per atom above another structure of this formula, one built by analogy with a form of SrTaF₇, in space group P2_1/m.", "The magnetic order is undecided, since the lowest states are too close to rank with confidence."], "on_the_method": {"known_error": "We have no test on magnets or on bands as narrow as its electrons' and holes', whose masses depend strongly on the functional and the U, and whose real carriers often hop as small polarons."}}, "run_times": {"this_property": ["r²SCAN+U single point with band energies, 10 runs (36 atoms, 72 k-points, spin-polarised): from 35 s (bands at 12 k-points) to 3.0 min (bands at 320 k-points) on 16 vCPUs (AMD EPYC), summing to 18 min.", "BoltzTraP2, band interpolation and Boltzmann transport, 2 runs (36 atoms, 12 bands): 4 s (107 irreducible k-points) and 8 s (413 irreducible k-points) on 4 vCPUs (AMD EPYC).", "Together these used 4.7 vCPU-hours."]}}